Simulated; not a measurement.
{"material": "amorphous SiO₂/largely crystalline HfO₂ with an oxide layer of 50% La and 50% Ra", "family": "dipole layers between amorphous silica and largely crystalline hafnia", "design": {"dopant": "La", "codopant": "Ra", "share": 50}, "added_cations_1e14_per_cm2": {"La": 3.63, "Ra": 3.63}, "method": "Learned potentials made this structure. NEP89 quenched the two films, and PET-MAD relaxed them, and then, with every mass set to 25 u, melted the middle of the stack at 5000 K, held it at 3200 K for 4.5 ps, cooled it to 1400 K in 9 ps and then to 100 K, and relaxed it. r²SCAN at 500 eV (PAW, Γ point, dipole correction) then relaxed it for up to 12 steps, towards 0.12 eV/Å. Atoms tagged 0 stayed where the potentials put them, and those tagged 2 moved as one body. The undoped stacks' and crystalline oxides' values were calculated beforehand in the DFT code, with the same PAW files. A threshold shift is the vacuum step of a blank, which is the same stack with a layer of HfO₂, less this stack's.", "check_against_measurements": "This method missed its check: for six elements, differences between mean shifts were 0.32 V off, where 0.25 was allowed and predicting no change gives 0.44. That supports a large change's direction, and not its size. The other quantities are unchecked. No measured shift was compared for Ra.", "limits": "There is no silicon channel, gate metal or fixed charge, and the layer was put at the interface by hand. The potentials have no explicit long-range electrostatics. PET-MAD's energies favour large dipoles more than r²SCAN's do, so it probably exaggerates differences between layers. The slab's free faces can set its gap. The melt's height is fixed by an assumed volume for each oxide, which the added thickness mostly repeats.", "note": "This is one small glass. Its step scatters from glass to glass by 0.6 to 1.2 V, depending on the layer, so only the mean of many is a prediction. A state's shares are as the DFT code divides it among the atoms, and another division would give other shares.", "zero_of_the_shifts": "The blank only adds HfO₂ to HfO₂, which should shift nothing, yet its vacuum step lies 0.26 ± 0.05 V from that of the stack with no layer, for an unknown cause. So the zero of these shifts is unsure by about that much, and those from the blank were mostly more negative than the measured ones.", "threshold_shift_of_all_cells_V": {"mean": -1.103, "standard_error": 0.084, "cells": 127, "mean_from_the_stack_with_no_layer": -0.842}, "r2SCAN": {"vacuum_step_hafnia_less_silica_eV": 0.459, "slab_gap_eV": 3.453, "highest_filled_state_shares": {"O": 0.91, "Si": 0.0, "Hf": 0.03, "La": 0.03, "Ra": 0.03}, "lowest_empty_state_shares": {"O": 0.14, "Si": 0.02, "Hf": 0.0, "La": 0.84, "Ra": 0.0}, "threshold_shift_V": -1.427, "largest_force_left_eV_per_angstrom": 0.057, "dopants": {"La": {"effective_coordination_number": 3.62, "oxygen_bond_angstrom": 2.306, "share_of_its_oxygens_on_Si": 0.35, "share_of_its_oxygens_on_Hf": 0.65}, "Ra": {"effective_coordination_number": 5.54, "oxygen_bond_angstrom": 2.768, "share_of_its_oxygens_on_Si": 0.16, "share_of_its_oxygens_on_Hf": 0.84}}, "Si_O_Si_bridges": 43, "oxygens_on_one_Si": 10, "O_O_bonds": 0}, "structure_from_the_learned_potentials": {"cell_angstrom": [10.5, 10.5, 30.0], "elements": "O O O Si O O Si O O Si Si Si O O Si Si O Si O Si O Si Si Si O O Si O Si O O O Si Si O O Si O O Si O O Si O O O O O O O O O O Si O Si Si O O Si O O O O O O O O Si O O O O Hf Hf O O O O O O O O Hf Hf O O Hf O O O Hf O O O O Hf Hf O O O O Hf O Hf O O O Hf O Hf Hf O O O O O Hf Hf Hf O O O Hf Hf O O Hf O Hf O O O Hf O Hf O O O O Hf O Hf O La O O O Ra O O O O Ra O Ra O La O La Ra La", "tags": "011011110011110001000010000011011101011110111101000011001110011110001010212112212221211212111111112222111222212212111221122122111222221121122211111111111111111111", "positions_angstrom": [[9.99, 1.163, 5.416], [6.147, 1.861, 10.2], [5.049, 9.096, 13.836], [6.334, 0.602, 7.206], [10.173, 8.442, 9.385], [7.509, 5.575, 12.52], [1.038, 0.746, 11.686], [0.573, 6.197, 17.42], [8.33, 4.993, 7.909], [7.31, 4.896, 9.173], [10.231, 2.05, 9.352], [3.496, 7.895, 9.2], [7.533, 10.384, 11.266], [10.365, 0.142, 12.508], [10.016, 8.405, 7.797], [2.273, 7.023, 7.026], [2.165, 5.665, 6.128], [7.546, 6.725, 11.387], [5.89, 4.426, 8.493], [10.462, 2.546, 6.206], [2.137, 4.033, 8.198], [7.879, 7.685, 5.983], [2.617, 3.375, 11.879], [8.198, 4.75, 6.292], [9.816, 9.944, 7.296], [5.176, 10.099, 6.654], [4.969, 8.501, 6.876], [7.59, 0.715, 6.188], [5.354, 2.266, 11.569], [7.022, 6.341, 9.897], [8.616, 7.689, 7.421], [3.796, 2.49, 11.098], [7.497, 4.003, 12.097], [10.453, 7.227, 10.393], [2.608, 6.528, 8.552], [7.847, 4.025, 10.443], [9.007, 10.452, 5.971], [2.231, 4.503, 10.791], [3.493, 7.75, 10.839], [7.385, 0.797, 9.966], [0.841, 1.032, 10.029], [3.49, 7.952, 6.432], [3.646, 5.096, 14.37], [9.149, 7.026, 11.302], [8.76, 1.561, 9.66], [4.736, 10.059, 10.468], [8.546, 9.016, 5.219], [0.083, 3.504, 9.91], [6.987, 0.029, 8.571], [0.841, 7.789, 7.076], [8.214, 6.169, 5.449], [1.482, 3.083, 5.845], [4.374, 6.476, 13.854], [3.968, 8.001, 14.268], [6.249, 7.796, 6.138], [5.566, 3.624, 7.094], [1.253, 4.553, 9.517], [6.895, 8.0, 12.058], [0.969, 7.773, 11.515], [2.477, 4.132, 6.613], [10.492, 2.224, 7.788], [5.874, 3.669, 12.112], [3.48, 8.143, 15.807], [2.598, 9.175, 8.809], [3.022, 4.192, 13.166], [5.664, 2.043, 7.406], [4.088, 3.887, 6.466], [4.992, 8.235, 8.465], [2.374, 8.504, 11.79], [6.736, 4.058, 6.045], [0.393, 5.934, 9.551], [9.41, 3.754, 5.862], [3.667, 0.404, 22.767], [9.007, 0.618, 20.665], [2.255, 5.661, 23.252], [2.54, 2.096, 21.122], [5.475, 7.786, 19.701], [8.876, 2.162, 24.731], [8.878, 9.158, 24.732], [2.404, 5.67, 21.102], [1.14, 0.411, 22.966], [6.391, 3.912, 22.967], [0.818, 9.162, 24.778], [6.574, 5.991, 19.36], [10.171, 0.41, 24.359], [10.157, 2.292, 20.683], [2.8, 7.319, 18.917], [2.256, 9.161, 23.252], [3.038, 0.016, 18.803], [8.876, 5.662, 24.734], [2.277, 10.137, 11.516], [8.895, 3.868, 20.537], [10.15, 5.482, 20.879], [10.323, 7.547, 15.006], [8.259, 7.049, 18.866], [8.42, 1.094, 18.742], [3.82, 7.203, 20.636], [6.482, 1.717, 18.804], [8.919, 7.405, 22.774], [3.626, 9.159, 24.725], [8.919, 0.406, 22.775], [0.817, 2.162, 24.779], [1.434, 7.314, 16.06], [8.224, 9.174, 21.036], [1.561, 9.062, 19.149], [6.392, 0.413, 22.966], [3.666, 3.908, 22.768], [1.138, 3.911, 22.964], [4.919, 7.411, 24.353], [0.359, 7.619, 19.877], [7.507, 9.162, 23.259], [2.254, 2.162, 23.251], [4.666, 2.502, 19.695], [6.065, 2.161, 24.78], [4.827, 5.356, 20.252], [6.042, 2.796, 17.191], [6.264, 0.142, 17.348], [4.919, 0.41, 24.352], [10.171, 3.91, 24.358], [0.971, 5.652, 19.342], [7.586, 2.122, 21.089], [1.141, 7.41, 22.965], [6.392, 7.412, 22.968], [3.503, 3.847, 20.635], [4.919, 3.911, 24.353], [6.066, 5.66, 24.78], [7.354, 4.059, 19.162], [5.776, 9.671, 12.032], [2.428, 4.185, 18.945], [7.506, 2.162, 23.258], [3.624, 2.159, 24.722], [3.626, 5.662, 24.723], [0.819, 5.66, 24.778], [10.171, 7.41, 24.358], [2.608, 8.301, 13.364], [9.073, 7.325, 20.714], [3.668, 7.407, 22.767], [5.602, 0.117, 19.87], [0.122, 10.305, 19.688], [8.916, 3.909, 22.775], [7.506, 5.662, 23.26], [6.066, 9.163, 24.78], [3.86, 0.549, 20.583], [8.171, 9.916, 14.887], [9.233, 8.86, 13.357], [8.252, 3.094, 13.123], [2.842, 9.134, 21.005], [1.562, 2.194, 12.228], [6.811, 1.633, 14.886], [4.705, 4.147, 15.108], [7.653, 5.783, 21.16], [6.079, 6.008, 17.426], [10.051, 4.2, 18.741], [8.678, 5.14, 16.637], [1.119, 8.986, 17.218], [0.88, 2.032, 18.444], [2.486, 5.566, 15.422], [4.814, 9.097, 17.815], [5.441, 1.113, 12.686], [3.369, 0.668, 9.273], [8.719, 9.301, 17.305], [4.469, 4.382, 17.3]]}, "structure_after_r2SCAN": {"cell_angstrom": [10.5, 10.5, 30.0], "elements": "O O O Si O O Si O O Si Si Si O O Si Si O Si O Si O Si Si Si O O Si O Si O O O Si Si O O Si O O Si O O Si O O O O O O O O O O Si O Si Si O O Si O O O O O O O O Si O O O O Hf Hf O O O O O O O O Hf Hf O O Hf O O O Hf O O O O Hf Hf O O O O Hf O Hf O O O Hf O Hf Hf O O O O O Hf Hf Hf O O O Hf Hf O O Hf O Hf O O O Hf O Hf O O O O Hf O Hf O La O O O Ra O O O O Ra O Ra O La O La Ra La", "tags": "011011110011110001000010000011011101011110111101000011001110011110001010212112212221211212111111112222111222212212111221122122111222221121122211111111111111111111", "positions_angstrom": [[9.99, 1.163, 5.416], [6.158, 1.748, 10.264], [5.216, 9.012, 13.951], [6.334, 0.602, 7.206], [10.226, 8.411, 9.374], [7.69, 5.461, 12.485], [1.081, 0.706, 11.699], [0.796, 6.07, 17.559], [8.33, 4.993, 7.909], [7.31, 4.896, 9.173], [10.266, 2.026, 9.364], [3.507, 7.864, 9.214], [7.659, 10.279, 11.223], [10.456, 0.054, 12.539], [10.016, 8.405, 7.797], [2.273, 7.023, 7.026], [2.165, 5.665, 6.128], [7.63, 6.67, 11.427], [5.89, 4.426, 8.493], [10.462, 2.546, 6.206], [2.137, 4.033, 8.198], [7.879, 7.685, 5.983], [2.684, 3.315, 11.95], [8.198, 4.75, 6.292], [9.816, 9.944, 7.296], [5.176, 10.099, 6.654], [4.969, 8.501, 6.876], [7.59, 0.715, 6.188], [5.455, 2.225, 11.674], [7.059, 6.321, 9.936], [8.616, 7.689, 7.421], [3.877, 2.392, 11.247], [7.596, 3.905, 12.025], [10.529, 7.234, 10.424], [2.608, 6.528, 8.552], [7.873, 3.96, 10.358], [9.007, 10.452, 5.971], [2.329, 4.387, 10.791], [3.495, 7.649, 10.826], [7.442, 0.742, 9.986], [0.868, 1.015, 10.05], [3.49, 7.952, 6.432], [3.81, 4.998, 14.431], [9.215, 7.03, 11.297], [8.785, 1.535, 9.616], [4.824, 9.866, 10.7], [8.546, 9.016, 5.219], [0.11, 3.484, 9.921], [6.987, 0.029, 8.571], [0.841, 7.789, 7.076], [8.214, 6.169, 5.449], [1.482, 3.083, 5.845], [4.484, 6.398, 13.884], [4.102, 7.927, 14.322], [6.249, 7.796, 6.138], [5.566, 3.624, 7.094], [1.303, 4.512, 9.564], [6.981, 7.904, 12.162], [1.031, 7.796, 11.552], [2.477, 4.132, 6.613], [10.492, 2.224, 7.788], [5.95, 3.678, 12.075], [3.62, 8.056, 15.857], [2.643, 9.171, 8.849], [3.064, 4.161, 13.226], [5.664, 2.043, 7.406], [4.088, 3.887, 6.466], [4.992, 8.235, 8.465], [2.472, 8.482, 11.812], [6.736, 4.058, 6.045], [0.482, 5.913, 9.632], [9.41, 3.754, 5.862], [3.923, 0.264, 22.872], [9.239, 0.48, 20.752], [2.511, 5.52, 23.357], [2.766, 1.959, 21.225], [5.708, 7.655, 19.89], [9.132, 2.022, 24.837], [9.134, 9.018, 24.838], [2.633, 5.521, 21.207], [1.396, 0.271, 23.072], [6.647, 3.772, 23.072], [1.074, 9.021, 24.884], [6.785, 5.861, 19.506], [10.428, 0.27, 24.464], [10.393, 2.126, 20.804], [3.078, 7.221, 19.001], [2.512, 9.02, 23.358], [3.26, -0.11, 18.92], [9.133, 5.522, 24.839], [2.344, 10.116, 11.521], [9.163, 3.712, 20.641], [10.38, 5.35, 21.009], [10.561, 7.468, 15.125], [8.478, 6.928, 18.97], [8.626, 0.972, 18.841], [4.038, 7.06, 20.75], [6.692, 1.582, 18.902], [9.175, 7.265, 22.88], [3.882, 9.018, 24.83], [9.176, 0.266, 22.881], [1.073, 2.021, 24.885], [1.636, 7.203, 16.221], [8.458, 9.03, 21.165], [1.789, 8.921, 19.277], [6.648, 0.273, 23.072], [3.922, 3.768, 22.874], [1.394, 3.77, 23.069], [5.175, 7.27, 24.459], [0.608, 7.459, 19.98], [7.763, 9.022, 23.365], [2.51, 2.022, 23.357], [4.931, 2.345, 19.874], [6.321, 2.021, 24.886], [5.057, 5.211, 20.382], [6.209, 2.725, 17.327], [6.454, 0.048, 17.42], [5.175, 0.27, 24.458], [10.428, 3.77, 24.463], [1.2, 5.479, 19.46], [7.821, 1.991, 21.194], [1.397, 7.27, 23.071], [6.648, 7.272, 23.074], [3.74, 3.7, 20.738], [5.175, 3.77, 24.458], [6.322, 5.52, 24.886], [7.625, 3.965, 19.254], [5.981, 9.644, 12.205], [2.694, 4.044, 19.028], [7.762, 2.022, 23.364], [3.88, 2.019, 24.828], [3.882, 5.522, 24.829], [1.075, 5.519, 24.884], [10.427, 7.27, 24.463], [2.784, 8.284, 13.362], [9.312, 7.197, 20.81], [3.924, 7.266, 22.873], [5.824, -0.041, 19.96], [0.321, 10.138, 19.763], [9.172, 3.769, 22.881], [7.762, 5.521, 23.366], [6.322, 9.023, 24.885], [4.096, 0.426, 20.69], [8.304, 9.781, 14.866], [9.433, 8.714, 13.477], [8.336, 2.862, 12.907], [3.058, 8.993, 21.123], [1.598, 2.153, 12.265], [6.954, 1.599, 15.042], [4.887, 4.01, 15.083], [7.884, 5.669, 21.271], [6.181, 5.953, 17.588], [10.333, 4.032, 18.892], [8.875, 5.024, 16.935], [1.314, 8.868, 17.347], [1.168, 1.849, 18.521], [2.727, 5.438, 15.568], [5.093, 8.942, 17.961], [5.609, 1.095, 12.791], [3.579, 0.576, 9.453], [9.007, 9.202, 17.392], [4.631, 4.318, 17.341]]}, "run_times": ["melt and quench of 2 cells with the learned potential PET-MAD, 64 runs (162 atoms): 2,928 to 5,736 s each on 4 vCPUs (AMD EPYC, Intel Xeon).", "r²SCAN relaxation, 128 runs (162 atoms): 255 to 2,929 s each on 16 vCPUs (AMD EPYC, Intel Xeon).", "HSE06 single point, 4 runs (162 atoms): 498 to 577 s each on 16 vCPUs (AMD EPYC)."]}